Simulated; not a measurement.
{"formula": "Co2GeSi", "space_group": "P2_1", "property": "plasma frequency and Fermi velocity", "method": {"name": "r²SCAN", "program": "The DFT code and BoltzTraP2 26.3.1", "known_error": "In our tests on 28 metals, its plasma frequencies missed the measured ones by 13% in the median and were mostly too high, most of all in the magnets Fe and FeSn, at 1.7 and 2.6 times the measured."}, "notes": ["BoltzTraP2 interpolated the bands from 1688 irreducible k-points. The sums over the Fermi surface are at 300 K, without spin–orbit coupling. The plasma frequency is Drude's, unscreened. All electrons are taken to have one mean free path λ, which isn't calculated. Correlations that make electrons heavier are left out.", "The remaining notes are on the crystal's structure and ground state.", "r²SCAN puts the magnetic metals Cr, Fe and Co too low in energy beside many of their compounds, so one that has been made can seem unstable, most of all where that element is among its competing phases."], "caution": "Some of these results are doubtful; see the notes after them.", "values": {"plasma_frequency_eV": 0.93, "rms_fermi_velocity_1e5_m_per_s": 1.45, "resistivity_times_mean_free_path_1e-16_ohm_m2": 94.2, "lowest_plasma_frequency_eV": 0.91, "highest_plasma_frequency_eV": 0.95, "resistivity_times_mean_free_path_along_best_axis_1e-16_ohm_m2": 88.2, "resistivity_times_mean_free_path_along_worst_axis_1e-16_ohm_m2": 102}, "structure": {"cell": {"a": 4.477, "b": 4.479, "c": 4.49, "beta": 90.57}, "sites": [["Co", "2a", 0.1372, 0, 0.3854], ["Co", "2a", 0.3542, 0.2816, 0.8968], ["Ge", "2a", 0.3398, 0.4851, 0.4057], ["Si", "2a", 0.1556, 0.8008, 0.9129]], "relaxed_in": "r²SCAN", "starting_structure": "a calculated one from the Materials Project"}, "ground_state": {"method": "r²SCAN", "program": "dft", "energy_above_hull_meV_per_atom": 70, "magnetic_order": "none"}, "notes_on_the_results": {"notes": ["The plasma frequency is 0.95 eV at 18° from [10−1], 0.94 along b and 0.91 at 18° from [101], with a root mean square of 0.93. On their own k-mesh, these sums have 0.18 states per eV and atom at the Fermi level.", "The resistivity times λ is 88.2 × 10⁻¹⁶ Ω m² at 9° from [10−1], 93.6 along b and 102 at 9° from [101], with a harmonic mean of 94.2.", "In this method it has few carriers, whose number rests on a slight overlap of the bands, so these figures are only rough."]}, "run_times": {"this_property": ["r²SCAN single point with band energies, 5 runs (8 atoms, 490 k-points): from 11 s (bands at 252 k-points) to 36 s (bands at 1,688 k-points) on 16 vCPUs (AMD EPYC), summing to 1.8 min.", "BoltzTraP2, band interpolation and Boltzmann transport, 3 runs (8 atoms, 4 bands): from 3 s (252 irreducible k-points) to 12 s (1,688 irreducible k-points) on 4 vCPUs (Intel Xeon), summing to 18 s.", "Together these used 29 vCPU-minutes."]}}